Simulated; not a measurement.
{"formula": "Ba3Pt8Sn", "space_group": "R3m", "property": "orbital make-up of the electronic states", "method": {"name": "r²SCAN, with Löwdin's projections of the states", "program": "our DFT code", "known_error": "In our tests on 61 crystals, our DFT code and VASP agreed within 0.05 eV on a centre and 1 point on a share nine times in ten, but another choice of orbitals often changes a share by 10 to 60% of itself, and typically moves a centre by 0.1 eV, or by 0.3 for an early metal's d and 0.7 for a metal's p."}, "notes": ["Our DFT code projects the states on free atoms' orbitals, made orthogonal by Löwdin's method, and our own script averages over energy, so counts and shares are approximate.", "A shell's centre is the mean energy of the middle 80% of its filled states, over all its element's atoms, and its marks are the means around their 10% and 90% points. Its count includes its share of the bonds, so a formally empty shell has one too.", "Energies are from the Fermi level, and states are counted down to −12 eV, or −17 for Ba 5p, Sn 5s and Sn 5p. A shell may have gaps between its marks, so its centre is a mean and needn't be a level. Weight in a distant band can pull a mark far out, and the centre too.", "Densities of states are of both spins, and are converged to about 5%, except beside narrow peaks and in dips. Those at the Fermi level are averaged over about 0.1 eV, so beside a steep edge they take in its tail.", "The rest of the states lies in shells that aren't named, such as most elements' outer s, or in no orbital, as between the atoms. Most metals' empty p shells aren't projected on, so their neighbours' counts and shares take in part of that weight.", "The empty d shell of Ba is projected on for the shares, and not for the counts.", "The d shell of Ba is wide enough to take in part of the neighbours' states, so its weight at the Fermi level can be too high.", "These states are calculated without spin–orbit coupling, which would split Ba 5p, Pt 5d and Sn 5p."], "values": {"filled_shells": {"Ba 5p": {"electrons_per_atom": 5.9, "centre_eV": -13.29, "lower_mark_eV": -14.0, "upper_mark_eV": -11.2}, "Pt 5d": {"electrons_per_atom": 9.1, "centre_eV": -3.02, "lower_mark_eV": -5.0, "upper_mark_eV": -1.3}, "Sn 5s": {"electrons_per_atom": 1.7, "centre_eV": -7.07, "lower_mark_eV": -9.5, "upper_mark_eV": -1.6}, "Sn 5p": {"electrons_per_atom": 2.4, "centre_eV": -3.81, "lower_mark_eV": -7.7, "upper_mark_eV": -0.6}}, "states_at_the_fermi_level_per_eV_per_atom": 0.5, "mean_states_per_eV_per_atom_in_ranges_from_the_fermi_level": {"−1.5 to 0 eV": 0.62, "−0.3 to 0 eV": 0.39, "0 to 0.3 eV": 0.48, "0 to 1.5 eV": 0.42}, "shares_at_the_fermi_level_percent": {"Pt 5d": 57, "Sn 5p": 13, "Ba 5d": 12, "the rest": 17}, "states_at_the_fermi_level_per_eV_per_atom_of_its_element": {"Ba 5d": 0.24, "Pt 5d": 0.43, "Sn 5s": 0.026, "Sn 5p": 0.8}}, "structure": {"cell": {"a": 5.644, "c": 27.08}, "sites": [["Ba", "3a", 0, 0, 0], ["Ba", "3a", 0, 0, 0.1278], ["Ba", "3a", 0, 0, 0.5105], ["Pt", "3a", 0, 0, 0.3127], ["Pt", "3a", 0, 0, 0.8143], ["Pt", "9b", 0.1657, 0.8343, 0.8995], ["Pt", "9b", 0.1667, 0.8333, 0.396], ["Sn", "3a", 0, 0, 0.6442]], "relaxed_in": "r²SCAN", "starting_structure": "a calculated one from the Alexandria database"}, "ground_state": {"method": "r²SCAN", "program": "our DFT code", "energy_above_hull_meV_per_atom": 77, "magnetic_order": "none"}, "notes_on_the_results": {"notes": ["Within 1.5 eV of the Fermi level the density of states, per eV and atom and averaged over about 0.1 eV, is highest (1.55) at −1.40 eV. Within 1.5 eV of the Fermi level it is lowest (0.26) at +1.30 eV."]}, "run_times": {"this_property": ["Our DFT code, r²SCAN single point with density of states, 2 runs (12 atoms, 8×8×8 k-mesh, 14×14×14 k-mesh for the density of states): 79 s to 2.3 min each on 16 vCPUs.", "Of these, the runs added for the analysis of the shells (methods run: r²SCAN) used 21 vCPU-minutes.", "Of these, the runs added for the analysis of the Fermi level (methods run: r²SCAN) used 36 vCPU-minutes.", "A calculation may also rest on runs that weren't added for it."]}}